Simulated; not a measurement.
{"formula": "SrGeO3", "space_group": "C2/c", "property": "effective masses", "method": {"name": "r²SCAN without spin–orbit coupling or phonons, as the bare bands' conductivity masses, averaged over each edge's carriers at 300 K", "program": "The DFT code and BoltzTraP2 26.3.1"}, "notes": ["A carrier's mass is the harmonic mean over directions.", "The distance to the next band is the least at one k-point, among the states within 0.1 eV of the edge.", "Coordinates of k are in the reciprocal axes of the conventional cell.", "The remaining notes are on the crystal's structure and ground state.", "The gap in r²SCAN is typically 20 to 30% too narrow, by our tests."], "caution": "Some of these results are doubtful; see the notes after them.", "structure": {"cell": {"a": 12.562, "b": 7.273, "c": 11.265, "beta": 111.34}, "sites": [["Sr", "4c", 0.25, 0.25, 0], ["Sr", "8f", 0.0858, 0.2437, 0.4993], ["Ge", "4e", 0, 0.8433, 0.25], ["Ge", "8f", 0.1295, 0.4525, 0.2463], ["O", "4e", 0, 0.3504, 0.25], ["O", "8f", 0.0506, 0.0612, 0.899], ["O", "8f", 0.1161, 0.3011, 0.7486], ["O", "8f", 0.1251, 0.4066, 0.0951], ["O", "8f", 0.2276, 0.4038, 0.3944]], "relaxed_in": "r²SCAN", "starting_structure": "a measured one from the Crystallography Open Database"}, "values": {"electron_mass_mₑ": 0.46, "electron_masses_by_direction_mₑ": {"normal to the ab plane": 0.45, "along a": 0.46, "along b": 0.46}, "electron_density_of_states_mass_mₑ": 0.45, "effective_density_of_conduction_states_at_300_K_per_cm3": 7.6e+18, "conduction_bottom_at": "Γ", "distance_to_the_next_conduction_band_eV": 1.26, "hole_mass_mₑ": 4.4, "hole_masses_by_direction_mₑ": {"at 9° from the normal to the ab plane": 2.6, "along b": 6.5, "at 9° from a": 6.8}, "hole_density_of_states_mass_mₑ": 6.3, "effective_density_of_valence_states_at_300_K_per_cm3": 3.9e+20, "valence_top_at": "near k = (0.14, 0, 0.26)", "distance_to_the_next_valence_band_eV": 0.0}, "ground_state": {"method": "r²SCAN", "program": "dft", "energy_above_hull_meV_per_atom": 0, "magnetic_order": "none"}, "notes_on_the_results": {"notes": ["A check of the slopes at some points suggests that the interpolation makes the holes about 9% too heavy."], "on_the_method": {"known_error": "We have no test on bands as narrow as its holes', whose masses depend strongly on the functional, and whose real carriers often hop as small polarons, while in our tests the electrons' masses of 12 semiconductors were 8% off HSE06's."}}, "run_times": {"this_property": ["r²SCAN single point with band energies, 6 runs (30 atoms, 24 k-points): from 20 s (bands at 17 k-points) to 2.0 min (bands at 320 k-points) on 16 vCPUs, summing to 7.6 min.", "BoltzTraP2, band interpolation and Boltzmann transport (30 atoms, 13 bands, 516 irreducible k-points): 16 s on 4 vCPUs (AMD EPYC).", "Together these used 2.0 vCPU-hours."]}}